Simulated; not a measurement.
{"formula": "Sc5Ni4Ge4Si2", "space_group": "Immm", "property": "optical response and colour of a metal", "method": {"name": "r²SCAN", "program": "dft", "known_error": "In our tests on 21 metals, its reflectance near 633 nm missed the measured one by 4 percentage points in the median, but by 19 to 28 in copper, TiN and AuAl₂, and in an earlier test by 38 in VN."}, "notes": ["The spectrum is that of independent particles, without local fields or spin–orbit coupling. The free electrons' damping isn't calculated, but taken as 0.1 eV. The transitions between bands are smeared by 0.1 eV, and their lifetimes, which would smooth peaks and dips, are left out.", "A reflectance is a flat surface's at normal incidence, and the colour is that of its mirror reflection in daylight. They and ε are means over polarisations. The film is free-standing and has that mean ε, and the sunlight is AM1.5G. The sphere is far smaller than the wavelength, and a value for a range is a mean over photon energy.", "The lowest plasmon is taken as the first energy at which ε₁ rises through zero with an ε₂ under 2, or under 5 if that zero is sharp. The strongest peak of energy loss can lie far higher. Over 8 eV ε₁ often grazes zero, so the plasmon can be many eV wide, and another zero could have counted. Its energy hasn't been tested against measurement."], "values": {"unscreened_plasma_energy_of_free_electrons_eV": 2.08, "least_unscreened_plasma_energy_over_polarisations_eV": 1.51, "polarisation_of_plasmon_and_onset": "along a", "lowest_plasmon_eV": 17.02, "interband_onset_eV": null, "reflectance_percent": {"450 nm": 48, "550 nm": 50, "633 nm": 51, "650 nm": 50}, "permittivity_at_633_nm": {"ε1": 6.1, "ε2": 22}, "interband_ε2": {"0.5 eV": 42, "0.75 eV": 28, "1 eV": 25, "1.25 eV": 23, "1.5 eV": 22, "2 eV": 21, "3 eV": 15, "5 eV": 9.2}, "colour_CIELAB": {"L*": 76, "a*": 1, "b*": 3, "C*": 3}, "sunlight_absorbed_by_an_opaque_piece_percent": 49, "daylight_through_a_10_nm_film_percent": 24, "width_of_hyperbolic_range_eV": 0.0, "absorption_of_a_small_sphere_in_water_um2_per_um3": {"400 to 700 nm": 13, "700 to 1350 nm": 4.8}, "mean_interband_ε2_from_800_to_2500_nm": 26}, "structure": {"cell": {"a": 3.942, "b": 9.197, "c": 13.11}, "sites": [["Sc", "2a", 0, 0, 0], ["Sc", "4h", 0, 0.1686, 0.5], ["Sc", "4i", 0, 0, 0.2729], ["Ni", "8l", 0, 0.2745, 0.1703], ["Ge", "8l", 0, 0.3632, 0.3488], ["Si", "4j", 0.5, 0, 0.409]], "relaxed_in": "r²SCAN", "starting_structure": "a calculated one, made by putting other elements into a structure from the Materials Project or the Crystallography Open Database and relaxing it with the learned potential PET-OMat"}, "ground_state": {"method": "r²SCAN", "program": "dft", "energy_above_hull_meV_per_atom": 49, "magnetic_order": "none"}, "notes_on_the_results": {"notes": ["The free electrons' plasma energy is 2.08 eV (2.7 along a, 1.9 along b and 1.5 along c). The plasmon is given for light polarised along a, where the crystal conducts best. That polarisation's ε₁ first rises through zero at 0.70 eV, but with an ε₂ of 29 that is too damped to count as a plasmon. The lowest zero that is sharp, or has little loss, is the plasmon at 17.02 eV.", "For light polarised along a, the ε₂ of the transitions between bands is already over 1 at 0.3 eV, the lowest energy that is looked at, so no onset is given. A clear window, in which it stays under 1 just above the plasmon, is looked for only where the plasmon lies under 5 eV.", "At 633 nm, by axis, ε is 5.2 + 20i along a, 4.6 + 28i along b and 8.5 + 17i along c. Depending on the polarisation, it reflects 50% along a, 57% along b and 45% along c, a contrast of 12 points.", "The absorption of a small sphere of it in water has no strong, clear peak between 0.5 and 5 eV, but rises to 48 μm² per μm³ by 5 eV. The sphere's plasmon needs ε₁ near −3.5 and a small ε₂.", "From 3.20 eV to 4.14 eV, ε₁ is negative for one polarisation and positive for another, and that is the widest of several such stretches. But to count as hyperbolic it has to be larger in size than ε₂ in both, and no such range is 0.05 eV wide. Within that stretch it comes nearest at 3.40 eV, where ε is 1.6 + 13i along a, 0.41 + 12i along b and −1.5 + 14i along c."]}, "run_times": {"this_property": ["r²SCAN single point with independent-particle optics (15 atoms, 288 k-points, 144-point k-mesh for the optics, 213 bands, k·p interpolation between the k-points): 2.9 min on 4 vCPUs (AMD EPYC)."]}}